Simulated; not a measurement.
{"formula": "Li2TeO3", "space_group": "C2/c", "property": "Seebeck coefficient against doping and temperature", "of": {"carriers": "holes"}, "method": {"name": "Boltzmann equation at a constant relaxation time, on r²SCAN's bands with spin–orbit coupling and without rVV10", "program": "The DFT code and BoltzTraP2 26.3.1", "known_error": "In our only tests with gaps over 1 eV in r²SCAN, on three oxides and TiCoSb, whose gaps reach 2.2 eV, it fell short of all 14 measured coefficients, typically by a third. Our checks add no k-points between the lines that a note describes, so a value can occasionally be off by several times what they show, above all where many bands cross near an edge, as in a supercell."}, "notes": ["Each mass is that of one parabolic band with as many holes and the same conductivity or Seebeck coefficient.", "The values without an axis are for grains of all orientations side by side. In so low a symmetry the axes are the conductivity's principal ones, which are found anew at each doping and temperature.", "While one sign of carrier conducts, the coefficient depends on how the relaxation time changes with energy, and not on its length. The second set of values has scattering in proportion to the density of states, which in doped crystals missed measurements by more, nearly always falling short, and sometimes had the wrong sign.", "Doping only moves the Fermi level in the static crystal's bands, which is crude at 10²¹ per cm³. Phonon drag and polarons are left out, and whether the crystal can be so doped or so heated isn't calculated.", "The remaining notes are on the crystal's structure and ground state.", "The gap in r²SCAN+rVV10 is typically 20 to 30% too narrow, by our tests."], "caution": "Some of these results are doubtful; see the notes after them.", "values": {"net_doping_per_cm3": [1e+18, 1e+19, 1e+20, 1e+21], "seebeck_coefficient_microvolt_per_K": {"300 K": [699, 501, 305, 123], "600 K": [766, 568, 370, 173], "900 K": [794, 596, 397, 198]}, "seebeck_coefficient_with_scattering_by_density_of_states_microvolt_per_K": {"300 K": [658, 460, 265, 98], "600 K": [736, 538, 340, 149], "900 K": [773, 574, 376, 179]}, "seebeck_coefficient_by_axis_microvolt_per_K": {"best conducting": {"300 K": [671, 472, 276, 139], "600 K": [779, 580, 382, 182], "900 K": [799, 601, 402, 200]}, "second": {"300 K": [721, 523, 326, 106], "600 K": [749, 551, 354, 162], "900 K": [786, 588, 389, 192]}, "third": {"300 K": [730, 531, 332, 124], "600 K": [771, 572, 373, 172], "900 K": [798, 599, 401, 202]}}, "conductivity_over_relaxation_time_1e18_per_ohm_m_s": {"300 K": [0.0063, 0.063, 0.62, 5.6], "600 K": [0.0051, 0.051, 0.5, 4.7], "900 K": [0.0041, 0.041, 0.41, 3.8]}, "conductivity_over_relaxation_time_by_axis_1e18_per_ohm_m_s": {"best conducting": {"300 K": [0.0087, 0.087, 0.84, 7.2], "600 K": [0.0066, 0.066, 0.66, 6.3], "900 K": [0.0056, 0.056, 0.55, 5.2]}, "second": {"300 K": [0.007, 0.07, 0.71, 6.3], "600 K": [0.0058, 0.058, 0.57, 5.0], "900 K": [0.0044, 0.044, 0.44, 4.0]}, "third": {"300 K": [0.0032, 0.032, 0.32, 3.3], "600 K": [0.0029, 0.029, 0.29, 2.7], "900 K": [0.0024, 0.024, 0.24, 2.2]}}, "fermi_level_below_the_valence_band_top_eV": {"300 K": [-0.15, -0.09, -0.03, 0.05], "600 K": [-0.36, -0.24, -0.12, 0.02], "900 K": [-0.58, -0.4, -0.22, -0.03]}, "conductivity_mass_in_electron_masses": {"300 K": [4.5, 4.5, 4.5, 5.0], "600 K": [5.5, 5.5, 5.6, 6.0], "900 K": [6.8, 6.8, 6.9, 7.4]}, "seebeck_mass_in_electron_masses": {"300 K": [4.9, 4.9, 4.9, 4.7], "600 K": [4.1, 4.1, 4.1, 3.8], "900 K": [3.4, 3.4, 3.4, 3.1]}, "highest_power_factor_over_relaxation_time_1e10_W_per_m_K2_s": {"300 K": 9.1, "600 K": 14, "900 K": 15}, "doping_at_that_power_factor_per_cm3": {"300 K": 6e+20, "600 K": 9e+20, "900 K": 1e+21}, "seebeck_coefficient_at_that_power_factor_microvolt_per_K": {"300 K": 163, "600 K": 183, "900 K": 198}, "gap_of_these_bands_eV": 3.91}, "structure": {"cell": {"a": 4.993, "b": 9.501, "c": 13.363, "beta": 95.75}, "sites": [["Li", "8f", 0.2081, 0.2536, 0.3196], ["Li", "8f", 0.2087, 0.0616, 0.8168], ["Te", "8f", 0.2428, 0.4032, 0.9137], ["O", "8f", 0.1321, 0.4054, 0.6076], ["O", "8f", 0.1789, 0.053, 0.6687], ["O", "8f", 0.1824, 0.2449, 0.1712]], "relaxed_in": "r²SCAN+rVV10", "starting_structure": "a calculated one from the Materials Project"}, "ground_state": {"method": "r²SCAN+rVV10", "program": "dft", "energy_above_hull_meV_per_atom": 0, "magnetic_order": "none"}, "notes_on_the_results": {"notes": ["The bands have a gap of 3.91 eV, against a gap of 3.92 eV without spin–orbit coupling.", "The sums count the calculated bands' states within 1.2 eV of the band edges, with BoltzTraP2's limit on the Fermi function's argument (fd._FD_XMAX) set to 60. For the second set, our script finds the mean squared velocity at each energy in bins of 0.005 meV, on up to eight randomly shifted k-meshes.", "BoltzTraP2 interpolated the bands from 1,565 k-points that symmetry leaves distinct, and misses further points near the edges by about 1 meV. The crystal's lattice planes lie up to 13.3 Å apart, so each k-point near a band edge was put on a line of 16 across the zone, at right angles to those planes. As a check, the sums were repeated with lines of half as many, and with a Fourier series that is smoother from one line to the next, each time with other random shifts. That changes the given tables of Seebeck coefficients and conductivities by 2% or less, with a coefficient's size taken as at least 86 μV/K and at most 500.", "The highest power factor is sought among the dopings of 10¹⁷ to 10²¹ per cm³ that give the coefficient the carriers' own sign, and leave the Fermi level within 0.5 eV of the gap. At 900 K it is still rising at one of those limits."]}, "run_times": {"this_property": ["r²SCAN single point (24 atoms, 30 k-points): 11 s on 4 vCPUs (AMD EPYC).", "r²SCAN single point (24 atoms, 147 k-points): 10 s on 16 vCPUs (AMD EPYC).", "r²SCAN single point with band energies, 2 runs (24 atoms, 30 k-points): 7 s (bands at 50 k-points) and 13 s (bands at 80 k-points) on 16 vCPUs (AMD EPYC).", "r²SCAN single point with band energies (24 atoms, 30 k-points, bands at 15 k-points): 12 s on 4 vCPUs (AMD EPYC).", "r²SCAN+SOC single point with band energies, 2 runs (24 atoms, 30 k-points): 43 s (bands at 44 k-points) and 2.1 min (bands at 147 k-points) on 16 vCPUs (Intel Xeon).", "r²SCAN+SOC single point with band energies, 6 runs (24 atoms, 30 k-points): from 1.7 min (bands at 237 k-points) to 3.2 min (bands at 236 k-points) on 16 vCPUs (Intel Xeon), summing to 15 min.", "BoltzTraP2, band interpolation and Boltzmann transport, 3 runs (24 atoms, 17 bands): from 42 s (785 irreducible k-points) to 83 s (1,565 irreducible k-points) on 4 vCPUs (AMD EPYC), summing to 3.1 min.", "Together these used 5.2 vCPU-hours."]}}